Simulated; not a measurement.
{"formula": "C4H8N2O2", "space_group": "Pbca", "property": "refractive index and optical absorption", "method": {"name": "r²SCAN+rVV10 by independent particles, moved to HSE06's gap, without excitons, local fields, phonons or spin–orbit coupling", "program": "dft", "known_error": "In our tests on three crystals of molecules or rare-gas atoms the refractive index was 6 to 9% too high, partly because their relaxed cells are denser than the measured ones."}, "notes": ["Local fields, which are strong in a molecule or a molecular ion, would lower the index most along its bonds, and can halve the birefringence, though they hardly changed a carbonate's.", "The onsets rest on HSE06's gap, which is too narrow in such crystals, and leave out excitons, which lower a real edge and so take back much of that error, or reverse it. In our two tests, that gap lay 0.3 and 0.4 eV above the measured edge of absorption.", "The remaining notes are on the crystal's structure and ground state.", "In a crystal of molecules, the gap in r²SCAN+rVV10 was typically 35 to 45% narrower than by G₀W₀ in our tests."], "values": {"refractive_index_at_long_wavelengths": 1.63, "electronic_permittivity": 2.64, "refractive_index_at_589_nm": 1.64, "refractive_index_at_589_nm_by_polarisation": {"along a": 1.51, "along b": 1.78, "along c": 1.63}, "birefringence_at_long_wavelengths": 0.252, "birefringence_at_589_nm": 0.273, "abbe_number": 47, "onset_of_direct_absorption_at_1_per_μm_eV": 6.15, "onset_above_band_gap_eV": 0.11, "onset_of_direct_absorption_at_10_per_μm_eV": 6.31, "direct_absorption_at_589_nm_per_μm": 0, "efficiency_of_an_ideal_solar_cell_0.5_μm_thick_by_direct_absorption_percent": 0.0}, "structure": {"cell": {"a": 6.482, "b": 9.266, "c": 8.658}, "sites": [["C", "8c", 0.0074, 0.1931, 0.2385], ["C", "8c", 0.101, 0.018, 0.0417], ["H", "8c", 0.0245, 0.7072, 0.1375], ["H", "8c", 0.0482, 0.5228, 0.7786], ["H", "8c", 0.1799, 0.1063, 0.9826], ["H", "8c", 0.203, 0.5758, 0.5421], ["O", "8c", 0.0039, 0.7054, 0.8548], ["N", "8c", 0.0622, 0.0595, 0.2003]], "relaxed_in": "r²SCAN+rVV10", "starting_structure": "a measured one from the Crystallography Open Database"}, "ground_state": {"method": "r²SCAN+rVV10", "program": "dft", "energy_above_hull_meV_per_atom": 139, "magnetic_order": "none"}, "notes_on_the_results": {"notes": ["Every transition is moved up by 1.11 eV, which makes the least direct gap 6.04 eV, as in HSE06. That is also its band gap.", "The transition across r²SCAN+rVV10's least direct gap, at Γ, is forbidden or nearly so: its Kane energy 2|p|²/m is under 0.01 eV. The first transition at that point whose mean Kane energy is 1 eV or more lies 0.27 eV higher.", "Some polarisation reaches 1 per μm at 6.13 eV, and at 6.26 eV all of them do, a spread of 0.14 eV. By axis, it is first reached at 6.14 eV along a, 6.26 eV along b and 6.13 eV along c.", "Up to 13 eV, the mean ε₂, smoothed by 0.1 eV, has peaks of 4.2 at 6.6 eV, 2.2 at 7.8 eV, 2.1 at 9.9 eV and 1.5 at 11.2 eV.", "The remaining notes are on the crystal's structure and ground state.", "Another structure of this formula, a measured one (COD 2011375) in space group Pnma, made of separate C₄H₈O₂N₂ molecules whose atoms are bonded differently, lies 57 meV per atom below the crystal."]}, "run_times": {"this_property": ["HSE06 single point with band energies (64 atoms, 12 k-points, bands at 6 k-points): 23 s on 16 vCPUs (AMD EPYC).", "r²SCAN+rVV10 single point with independent-particle optics (64 atoms, 54 k-points, 230 bands, k·p interpolation between the k-points): 38 s on 16 vCPUs (AMD EPYC).", "r²SCAN+rVV10 single point with independent-particle optics (64 atoms, 54 k-points, 1 k-point for the optics, 97 empty bands): 21 s on 16 vCPUs (AMD EPYC).", "Together these used 22 vCPU-minutes."]}}